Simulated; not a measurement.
{"material": "amorphous C₇₈B₉Si₈N₅ at 3.133 g/cm³", "family": "covalent amorphous films", "design": {"base": "C", "second": "Si", "second_percent": 8, "third": "N", "third_percent": 5, "fourth": "B", "fourth_percent": 9, "packing": 98}, "nominal_atomic_percent": {"B": 9.0, "C": 78.0, "N": 5.0, "Si": 8.0}, "method": "One cell of this glass, which learned potentials quenched from the melt and DFT then relaxed. One cell's values scatter about the glass's. Springs hindered gas molecules from forming while it was hot, and where there is Si they also hinder any O from bonding to C or H. The density is an input. So fast a quench leaves far more dangling bonds than a real film has, and the composition may really crystallise or unmix. VASP then calculated the cells in r²SCAN+rVV10 at one k-point, without spin. A cell counts as relaxed if no force is over 0.15 eV/Å. A learned potential proposes how the ions follow a strain or a field, and directions in which it slides are pinned. That can leave one cell's modulus a fifth too high. The moduli are Voigt's averages, an upper bound. Neighbours are counted within 0.4 Å of the sum of their covalent radii but not across four-membered rings, and their means are over the atoms other than hydrogen. The mean bond length averages each kind of bond's median, and leaves out bonds to hydrogen. The formation energy is from the elements' crystals and molecules, whose runs had their own cutoff and k-meshes, with no correction. The electrons' responses are plain r²SCAN's. The spectrum is of independent electrons on a finer mesh, with the empty bands raised by HSE06's shift. The index is at 633 nm, from ε∞ in a finite field, with that spectrum's dispersion. A defect's absorption can pull a cell's index below √ε∞.", "check_against_measurements": {"summary": "Against measurements on deposited films, at their measured densities, this method's mean error, and its root-mean-square error in a change, were: Young's modulus 15% high and 31% (9 cases, and 4 with no value); index 31% high and 76% (10 cases, and 7 with no value); dielectric constant κ 4% low and 23% (13 cases, and 1 with no value). Over amorphous materials of all sorts, they were 1% high and 2% for 50 bond lengths, and 1% high and 13% for 53 coordination numbers. The index did no better than predicting no change. No formation energy or thermal conductivity was compared.", "properties": {"Young's modulus": {"bar": "missed, with an error in a change of 31%, against a bar of 22% and 143% for predicting no change", "least_change_taken_as_resolved": "37%"}, "dielectric constant κ": {"bar": "missed, with an error in a change of 23%, against a bar of 15% and 40% for predicting no change", "least_change_taken_as_resolved": "27%"}, "mean bond length": {"bar": "missed, with an error in a change of 2.7% among films, against a bar of 2% and 22% for predicting no change", "least_change_taken_as_resolved": "4%"}, "mean coordination number": {"bar": "missed, with an error in a change of 13% (15% among films), against a bar of 10% and 69% for predicting no change", "least_change_taken_as_resolved": "17%"}}, "failed": {"refractive index": "an error in a change of 76%, against a bar of 3.5% and 18% for predicting no change"}}, "atoms_in_the_cell": {"B": 9, "C": 78, "N": 5, "Si": 8}, "density_g_per_cm3": 3.133, "youngs_modulus_gpa": 521.511, "mean_coordination": 3.74, "mean_bond_length_angstrom": 1.596, "formation_energy_ev_per_atom": 0.491, "pressure_gpa": 18.571, "bulk_modulus_gpa": 339.694, "shear_modulus_gpa": 209.589, "failures": [], "structure_from_the_learned_potential": {"cubic_cell_side_angstrom": 8.897, "positions_angstrom": {"B": [[6.906, 6.847, 7.208], [0.256, 4.807, 0.565], [1.384, 7.459, 4.005], [7.297, 2.281, 5.061], [6.742, 8.445, 8.791], [8.832, 6.062, 1.68], [3.655, 8.418, 5.118], [1.73, 5.918, 1.638], [0.72, 6.89, 8.171]], "C": [[1.604, 0.915, 1.963], [2.01, 7.285, 7.314], [5.922, 7.346, 5.907], [2.831, 0.056, 0.027], [8.185, 8.826, 5.272], [0.166, 8.236, 3.025], [3.521, 7.273, 2.776], [1.577, 0.21, 0.734], [2.363, 5.967, 6.694], [3.96, 0.798, 0.497], [8.216, 3.477, 0.397], [7.922, 3.897, 3.09], [0.438, 6.725, 5.044], [0.531, 8.14, 0.376], [0.529, 1.75, 6.442], [3.155, 4.172, 2.764], [2.42, 4.35, 1.38], [1.367, 3.503, 5.094], [4.294, 4.48, 6.068], [1.019, 0.653, 7.25], [2.765, 2.75, 3.317], [5.556, 7.519, 8.534], [7.934, 5.37, 2.752], [7.46, 0.587, 7.913], [1.891, 1.096, 8.344], [4.836, 1.217, 8.456], [8.703, 1.36, 5.238], [4.747, 0.458, 7.208], [3.696, 2.099, 5.746], [2.217, 3.442, 7.381], [6.082, 6.87, 4.486], [4.271, 8.062, 3.631], [5.02, 1.855, 3.793], [0.946, 3.126, 6.474], [4.432, 7.859, 7.602], [7.052, 5.311, 7.55], [8.651, 7.679, 1.596], [3.149, 5.063, 0.123], [3.746, 5.939, 6.1], [5.74, 7.941, 3.339], [5.002, 1.89, 2.356], [5.446, 5.153, 2.863], [2.198, 4.901, 7.836], [7.923, 8.48, 3.914], [0.764, 1.5, 4.1], [5.713, 2.251, 0.076], [6.589, 5.751, 2.104], [2.295, 6.505, 3.105], [1.559, 2.57, 4.113], [8.723, 8.755, 7.994], [6.195, 1.245, 4.447], [6.139, 1.881, 1.516], [2.265, 2.976, 0.941], [6.218, 7.304, 2.004], [2.137, 2.516, 8.57], [4.567, 4.257, 2.281], [1.175, 5.668, 5.75], [3.059, 7.645, 8.275], [0.821, 0.61, 3.001], [3.844, 2.263, 4.29], [4.48, 7.241, 6.255], [3.959, 5.361, 4.763], [0.116, 7.813, 5.966], [7.248, 8.228, 1.364], [5.176, 7.225, 0.984], [3.882, 1.463, 1.699], [1.498, 8.318, 6.32], [7.606, 3.618, 4.36], [5.184, 5.738, 4.088], [2.741, 5.184, 3.832], [6.709, 0.259, 3.44], [3.939, 6.99, 1.458], [2.582, 1.976, 2.049], [1.684, 4.749, 4.782], [2.958, 6.52, 0.532], [3.508, 3.289, 6.531], [8.431, 7.438, 7.289], [7.051, 0.727, 2.002]], "N": [[2.183, 8.328, 5.056], [7.491, 4.696, 5.23], [3.924, 0.826, 6.085], [0.851, 5.309, 8.244], [6.702, 2.698, 6.458]], "Si": [[6.451, 0.28, 6.172], [8.731, 4.797, 6.8], [7.797, 6.202, 4.324], [6.152, 4.307, 6.344], [7.838, 2.537, 1.896], [4.801, 4.022, 0.457], [6.938, 4.929, 0.409], [7.286, 2.376, 8.034]]}}, "structure_relaxed_by_dft": {"cubic_cell_side_angstrom": 8.897, "positions_angstrom": {"B": [[6.866, 6.86, 7.228], [0.27, 4.768, 0.581], [1.381, 7.436, 3.998], [7.305, 2.276, 5.095], [6.725, 8.428, 8.797], [8.766, 6.028, 1.655], [3.676, 8.355, 5.149], [1.761, 5.905, 1.608], [0.723, 6.9, 8.163]], "C": [[1.57, 0.909, 1.971], [2.003, 7.29, 7.315], [5.914, 7.363, 5.926], [2.799, 0.049, 0.04], [8.198, 8.823, 5.263], [0.168, 8.186, 3.024], [3.521, 7.294, 2.764], [1.544, 0.216, 0.733], [2.353, 5.972, 6.692], [3.946, 0.771, 0.523], [8.248, 3.423, 0.401], [7.89, 3.864, 3.104], [0.45, 6.714, 5.035], [0.508, 8.13, 0.368], [0.538, 1.751, 6.445], [3.149, 4.163, 2.786], [2.452, 4.352, 1.385], [1.379, 3.492, 5.102], [4.291, 4.494, 6.081], [0.99, 0.668, 7.263], [2.787, 2.745, 3.332], [5.549, 7.511, 8.516], [7.899, 5.349, 2.758], [7.392, 0.562, 7.889], [1.872, 1.088, 8.363], [4.775, 1.266, 8.464], [8.682, 1.376, 5.24], [4.584, 0.478, 7.265], [3.721, 2.112, 5.727], [2.21, 3.44, 7.373], [6.099, 6.903, 4.493], [4.278, 8.057, 3.655], [5.037, 1.834, 3.794], [0.954, 3.136, 6.478], [4.404, 7.874, 7.607], [6.997, 5.32, 7.573], [8.661, 7.66, 1.604], [3.158, 5.087, 0.125], [3.74, 5.943, 6.105], [5.763, 7.925, 3.353], [5.008, 1.831, 2.369], [5.415, 5.185, 2.862], [2.202, 4.899, 7.841], [7.956, 8.55, 3.892], [0.799, 1.472, 4.138], [5.675, 2.3, 0.096], [6.561, 5.761, 2.12], [2.293, 6.507, 3.094], [1.59, 2.545, 4.144], [8.69, 8.76, 7.971], [6.216, 1.249, 4.442], [6.112, 1.876, 1.5], [2.303, 2.967, 0.945], [6.221, 7.301, 2.0], [2.157, 2.513, 8.572], [4.548, 4.296, 2.288], [1.169, 5.652, 5.762], [3.04, 7.648, 8.283], [0.846, 0.587, 3.031], [3.877, 2.269, 4.304], [4.45, 7.267, 6.25], [3.952, 5.393, 4.768], [0.127, 7.806, 5.944], [7.259, 8.206, 1.358], [5.182, 7.247, 0.972], [3.872, 1.412, 1.735], [1.5, 8.304, 6.292], [7.586, 3.597, 4.369], [5.155, 5.792, 4.084], [2.741, 5.182, 3.841], [6.749, 0.287, 3.414], [3.939, 7.018, 1.462], [2.57, 1.965, 2.061], [1.696, 4.738, 4.791], [2.961, 6.539, 0.526], [3.488, 3.295, 6.507], [8.415, 7.435, 7.269], [7.093, 0.726, 1.99]], "N": [[2.192, 8.323, 5.052], [7.439, 4.686, 5.25], [3.963, 0.835, 6.109], [0.854, 5.301, 8.261], [6.696, 2.697, 6.475]], "Si": [[6.506, 0.263, 6.109], [8.727, 4.787, 6.81], [7.793, 6.141, 4.35], [6.12, 4.295, 6.374], [7.814, 2.505, 1.912], [4.792, 4.034, 0.46], [7.083, 4.975, 0.443], [7.245, 2.363, 8.056]]}}, "run_times": ["melt and quenches on learned NEPs in LAMMPS, and an anneal on PET-MAD-S 1.6, 6 runs (100 atoms): 3,282 to 3,587 s each on 4 vCPUs (Intel Xeon).", "r²SCAN+rVV10 relaxation in VASP, 6 runs (100 atoms): 257 to 851 s each on 16 vCPUs (AMD EPYC, Intel Xeon).", "r²SCAN response to a field in VASP, 3 runs (100 atoms): 613 to 865 s each on 16 vCPUs (AMD EPYC, Intel Xeon).", "r²SCAN+rVV10 force constants in VASP, with no result, 2 runs: 248 to 267 s each on 16 vCPUs (Intel Xeon).", "r²SCAN+rVV10 elastic constants in VASP, 6 runs (100 atoms): 419 to 748 s each on 16 vCPUs (AMD EPYC, Intel Xeon).", "HSE06 levels in VASP, 4 runs (100 atoms): 64 to 80 s each on 16 vCPUs (AMD EPYC, Intel Xeon).", "r²SCAN optical spectrum in VASP, 4 runs (100 atoms): 165 to 298 s each on 16 vCPUs (AMD EPYC, Intel Xeon).", "r²SCAN+rVV10 force constants in VASP (100 atoms): 626 s on 16 vCPUs (AMD EPYC).", "r²SCAN response to a field in VASP, with no result: 36 s on 16 vCPUs (AMD EPYC)."]}